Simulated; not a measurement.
{"formula": "SrCoIrSi2", "space_group": "I-4m2", "property": "relaxed structure and formation energy", "method": {"name": "r²SCAN", "program": "dft", "known_error": "On alloys and other crystals with few anions or none in our tests, it missed measured formation enthalpies by 0.05 eV per atom and volumes by 1.5% on average. Its competing phases and elements may have used any of our builds. Put on one zero, their energies agreed within 0.13 meV per atom in nine of ten, but about one magnetic run in fifty ended in another state."}, "notes": ["A learned potential took the relaxation's first steps, and DFT finished it. No distortion of lower symmetry was looked for, except any that an order of spins or orbitals brings, so the crystal may be unstable against one.", "The values with spin–orbit coupling rest on a further run, with no atom moved. All the others leave it out.", "The hull is built from a list of measured and predicted phases of these elements, in the same method. Most of those were relaxed by a learned potential and then loosely by DFT, which in a few left the potential's cell as it was.", "In our tests the cohesive energies of 22 transition metals missed by 0.4 eV per atom on average, and a compound carries its elements' errors in proportion.", "The states at the Fermi level are averaged over about 0.1 eV.", "Our list of phases has no other structure of this formula, so none was compared.", "r²SCAN puts the magnetic metals Cr, Fe and Co too low in energy beside many of their compounds, so one that has been made can seem unstable, most of all where that element is among its competing phases. In our tests, the formation energies of CoSb, Co₂P, Zr₂Co, HfCo₂, FeGe, FeSi and Cr₃Si lay about 0.1 to 0.2 eV per atom above measured ones, but those of Pt's alloys with Cr or Fe (CrPt₃, FePt, FePt₃ and Fe₃Pt) lay about as far below."], "values": {"formation_energy_eV_per_atom": -0.705, "energy_above_hull_meV_per_atom": 2, "cohesive_energy_eV_per_atom": 5.3, "band_gap_eV": 0.0, "states_at_fermi_level_per_eV_per_atom": 0.27, "unenhanced_sommerfeld_coefficient_mJ_per_K2_per_mol_of_atoms": 0.63, "density_g_per_cm3": 7.59, "volume_Å3_per_atom": 17.28, "magnetic_order": "none", "formation_energy_with_spin_orbit_eV_per_atom": -0.697, "band_gap_with_spin_orbit_eV": 0.0, "states_at_fermi_level_with_spin_orbit_per_eV_per_atom": 0.27, "dimensions_of_bonding": 3, "is_polar": false, "nearest_neighbours_Å": {"Co–Si": 2.33, "Ir–Si": 2.33, "Sr–Si": 3.21}, "neighbours": {"Sr": "8 Si at 3.21 Å, 4 Co at 3.34 Å and 4 Ir at 3.34 Å [2 more Si at 3.85 Å]", "Co": "4 Si at 2.33 Å, 4 Ir at 2.85 Å and 4 Sr at 3.34 Å", "Ir": "4 Si at 2.33 Å, 4 Co at 2.85 Å and 4 Sr at 3.34 Å", "Si": "2 Co at 2.33 Å, 2 Ir at 2.33 Å, 1 Si at 2.98 Å and 4 Sr at 3.21 Å [1 more Sr at 3.85 Å]"}, "lowest_mixture_of_other_formulas": [{"formula": "SrCo2Si2", "space_group": "I4/mmm", "share_of_atoms": 0.5, "formation_energy_eV_per_atom": -0.455, "structure_is_from": "the Materials Project"}, {"formula": "SrIr2Si2", "space_group": "I4/mmm", "share_of_atoms": 0.5, "formation_energy_eV_per_atom": -0.959, "structure_is_by_analogy": true}], "energy_above_that_mixture_meV_per_atom": 2}, "structure": {"cell": {"a": 4.024, "c": 10.672}, "sites": [["Sr", "2a", 0, 0, 0], ["Co", "2c", 0, 0.5, 0.25], ["Ir", "2d", 0, 0.5, 0.75], ["Si", "4e", 0, 0, 0.3605]], "relaxed_in": "r²SCAN", "before_relaxation": {"source": "a calculated one from the Alexandria database", "space_group": "I-4m2", "cell": {"a": 4.059, "c": 10.567}, "sites": [["Sr", "2a", 0, 0, 0], ["Co", "2c", 0, 0.5, 0.25], ["Ir", "2d", 0, 0.5, 0.75], ["Si", "4e", 0, 0, 0.364]]}}, "notes_on_the_results": {"notes": ["The formation energy is relative to fcc Sr (ferromagnetic in r²SCAN, unlike the real metal; the moments lower that metal by about 8 meV per Sr atom), ferromagnetic fcc Co (lower in r²SCAN than its usual form), fcc Ir and diamond Si.", "No lower state came from starting with parallel or opposed spins.", "Its electrons could fill whole bands, but these overlap the next by at least 1.94 eV."]}, "run_times": {"relaxation_and_ground_state": ["The learned potential PET-OMat, first guess at the structure, which DFT may not use (5 atoms): 9 s on 4 vCPUs (AMD EPYC).", "r²SCAN single point, 10 runs: from 7 s (5 atoms, 128 k-points, spin-polarised) to 34 s (10 atoms, 200 k-points, spin-polarised, light settings) on 4 vCPUs, summing to 2.1 min.", "r²SCAN single point (10 atoms, 288 k-points, spin-polarised, light settings): 16 s on 16 vCPUs (AMD EPYC).", "r²SCAN relaxation (5 atoms, 512 k-points, 6 steps): 18 s on 4 vCPUs (Intel Xeon).", "r²SCAN single point with band energies (5 atoms, 512 k-points, bands at 210 k-points): 22 s on 4 vCPUs (AMD EPYC).", "r²SCAN single point with density of states (5 atoms, 243 k-points, 1,944-point k-mesh for the density of states): 14 s on 4 vCPUs (AMD EPYC).", "r²SCAN+SOC single point with density of states (5 atoms, 243 k-points, 1,944-point k-mesh for the density of states): 14 s on 16 vCPUs (AMD EPYC).", "Together these used 21 vCPU-minutes."]}}